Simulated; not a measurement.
{"formula": "Ti6Ni5Ga", "space_group": "P-1", "property": "magnetic ground state among collinear orders", "method": {"name": "r²SCAN", "program": "dft", "known_error": "On metals of V to Ni other than oxides and halides in our tests, it told rightly whether a magnet has a net moment or is an antiferromagnet in 82 of 96, made strong magnets' net moments 14% too large on average, and gave moments to 13 of 22 that have no magnetic order. Its competing phases and elements may have used any of our builds. Put on one zero, their energies agreed within 0.13 meV per atom in nine of ten, but about one magnetic run in fifty ended in another state."}, "notes": ["The moments are spins alone, and a site's is that within a sphere whose radius is about 0.4 of its atom's shortest bond.", "A label such as Ti2 counts that element's sites, in the structure's order.", "The polarisation is averaged over about 0.1 eV.", "Moments that are too large can reverse the polarisation's sign, as they do in iron.", "In our tests r²SCAN made most magnetic metals' net moments too large, a few by over half. A weak moment can be several times too large, and even a large one may not be real."], "caution": "Some of these results are doubtful; see the notes after them.", "values": {"magnetic_order": "ferromagnetic", "kind_of_order_is_decided_in_this_method": false, "net_moment_μB_per_formula_unit": 2.59, "magnetisation_T": 0.18, "site_moments_μB": {"Ti2": 0.66, "Ti3": 0.15, "Ni1": 0.41}, "spin_polarisation_at_fermi_level_percent": 19, "list_of_orders": [{"order": "parallel spins", "energy_meV_per_magnetic_atom": 0}, {"order": "spins opposed in none of the Ti2–Ti2 pairs at 2.74 Å, none of the Ni1–Ti2 pairs at 2.76 Å and all at 5.20 Å (0.7 μB on only half of the Ti)", "energy_meV_per_magnetic_atom": 1.7}, {"order": "spins opposed in half of the Ti2–Ti2 pairs at 2.74 Å, half of the Ni1–Ti2 pairs at 2.76 Å and all at 5.20 Å (0.6 μB on only half of the Ti and 0.3 μB on Ni)", "energy_meV_per_magnetic_atom": 13.2}]}, "structure": {"cell": {"a": 4.297, "b": 6.296, "c": 7.16, "alpha": 115.55, "beta": 106.47, "gamma": 91.08}, "sites": [["Ti", "2i", 0.1341, 0.3987, 0.335], ["Ti", "2i", 0.1781, 0.928, 0.367], ["Ti", "2i", 0.4721, 0.2164, 0.9563], ["Ni", "1a", 0, 0, 0], ["Ni", "2i", 0.3994, 0.7992, 0.6771], ["Ni", "2i", 0.4011, 0.3926, 0.6931], ["Ga", "1c", 0, 0.5, 0]], "relaxed_in": "r²SCAN", "starting_structure": "a calculated one from the Alexandria database"}, "ground_state": {"method": "r²SCAN", "program": "dft", "energy_above_hull_meV_per_atom": 40}, "notes_on_the_results": {"notes": ["By their coarse meshes of k-points, the list's energies can be several meV off.", "The magnetic order is undecided, since the lowest states are too close to rank with confidence. One of them has opposed spins and no net moment, and the values are for another.", "This is the lowest state found from 18 collinear starts. The list's distances and energies, per magnetic atom, are from rougher runs with fewer k-points, on the structure relaxed from parallel spins. With the two compared states relaxed and with the full k-points, the best other state lies 0.7 meV per magnetic atom higher. The list leaves out further states, from +22 up. The atoms that count as magnetic here are 1/3 of the Ti and 1/5 of the Ni."]}}